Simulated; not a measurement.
{"formula": "CeZrMoO6", "space_group": "P4_2nm", "property": "band gap", "method": {"name": "HSE06, without phonons or spin–orbit coupling", "program": "dft", "known_error": "In our one test on a magnet of a 4d or 5d metal HSE06's gap was about 2 eV wider than the measured one, and in 44 magnetic insulators of 3d metals it missed by 0.7 eV on average."}, "notes": ["The least direct gap is taken within one spin.", "HSE06's band edges were sought on its k-mesh, at points where the ground state's bands lie at or near their edges, and where its own levels pointed to a narrower gap. So a place that symmetry doesn't fix is usually taken from those bands, and is only rough.", "An atomic sphere holds only a third to three quarters of a 4d or 5d ion's spin.", "Coordinates of k are in the reciprocal axes of the conventional cell.", "The remaining notes are on the crystal's structure and ground state.", "The gap in r²SCAN+U may be too narrow, but a U on Mo or W can also open a gap in a crystal that is really a metal.", "r²SCAN+U can choose the wrong magnetic order, or give one to a crystal that really has none."], "caution": "Some of these results are doubtful; see the notes after them.", "structure": {"cell": {"a": 4.896, "c": 10.019}, "sites": [["Ce", "2a", 0, 0, 0], ["Zr", "2a", 0, 0, 0.3365], ["Mo", "2a", 0, 0, 0.6705], ["O", "4c", 0.1825, 0.1825, 0.5058], ["O", "4c", 0.1998, 0.1998, 0.8214], ["O", "4c", 0.2089, 0.2089, 0.1805]], "relaxed_in": "r²SCAN+U (U = 1 eV on Ce and 2.7 eV on Mo)", "starting_structure": "a calculated one from the Alexandria database"}, "values": {"band_gap_eV": 1.48, "gap_type": "indirect", "valence_top_at": "near k = (0.23, 0.23, 0.5)", "conduction_bottom_at": "near k = (0.17, 0.17, 0)", "least_direct_gap_eV": 1.52, "least_direct_gap_at": "near k = (0.17, 0.17, 0)", "sizes_of_the_largest_moments_within_atomic_spheres_μB": {"Mo": 1.07, "Ce": 0.13}}, "ground_state": {"method": "r²SCAN+U", "program": "dft", "energy_above_hull_meV_per_atom": 135, "band_gap_eV": 1.06, "magnetic_order": "ferromagnetic"}, "notes_on_the_results": {"notes": ["Both edges belong to the majority spin.", "HSE06 can hold up moments and open a false gap in a compound of a 4d or 5d metal that is really a metal, as many ruthenates and molybdates are."]}, "run_times": {"this_property": ["HSE06 single point with band energies, 2 runs (18 atoms, 36 k-points, bands at 5 k-points, spin-polarised): 3.2 to 5.8 min each on 16 vCPUs (Intel Xeon).", "PBEsol+U single point, 2 runs (18 atoms, 18 k-points, spin-polarised): 20 to 24 s each on 4 vCPUs (Intel Xeon).", "PBEsol+U search for the lowest filling of the orbitals (18 atoms, 18 k-points, spin-polarised, light settings): 2.0 min on 4 vCPUs (Intel Xeon).", "Together these used 2.6 vCPU-hours."]}}